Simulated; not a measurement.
{"formula": "K2Zn3SiAs4", "space_group": "C222", "property": "electric field gradients and quadrupole couplings", "method": {"name": "r²SCAN", "program": "dft", "known_error": "In our tests on 74 crystals, 83 quadrupole couplings of various elements lay typically 10% from the measured ones, and within 25% four times in five, though small ones can be far off."}, "notes": ["The gradients are for atoms at rest. Vzz is the tensor's principal value of largest size. A coupling is the size of eQVzz/h, for the isotope's tabulated quadrupole moment Q (Stone, IAEA, INDC(NDS)-0833, 2021). A site's number counts its element's sites in the structure's order."], "structure": {"cell": {"a": 5.713, "b": 14.348, "c": 5.692}, "sites": [["K", "4k", 0.25, 0.25, 0.2471], ["Zn", "2a", 0, 0, 0], ["Zn", "2b", 0, 0.5, 0], ["Zn", "2c", 0.5, 0, 0.5], ["Si", "2d", 0, 0, 0.5], ["As", "8l", 0.234, 0.1051, 0.7339]], "relaxed_in": "r²SCAN", "starting_structure": "a calculated one from the Materials Project"}, "values": {"sites": {"K": {"Vzz_1e21_V_per_m2": -0.84, "asymmetry": 0.55, "isotope": "39K", "quadrupole_coupling_size_MHz": 1.22, "highest_NQR_line_MHz": 0.642}, "Zn1": {"Vzz_1e21_V_per_m2": -1.17, "asymmetry": 0.17, "isotope": "67Zn", "quadrupole_coupling_size_MHz": 3.44, "highest_NQR_line_MHz": 1.03}, "Zn2": {"Vzz_1e21_V_per_m2": 1.09, "asymmetry": 0.02, "isotope": "67Zn", "quadrupole_coupling_size_MHz": 3.21, "highest_NQR_line_MHz": 0.963}, "Zn3": {"Vzz_1e21_V_per_m2": -1.15, "asymmetry": 0.17, "isotope": "67Zn", "quadrupole_coupling_size_MHz": 3.4, "highest_NQR_line_MHz": 1.01}, "Si": {"Vzz_1e21_V_per_m2": -1.12, "asymmetry": 0.01}, "As": {"Vzz_1e21_V_per_m2": 9.98, "asymmetry": 0.37, "Vzz_axis": "at 13° to its shortest bond (to Si)", "isotope": "75As", "quadrupole_coupling_size_MHz": 75.0, "highest_NQR_line_MHz": 38.4}}}, "ground_state": {"method": "r²SCAN", "program": "dft", "energy_above_hull_meV_per_atom": 30, "magnetic_order": "none"}, "notes_on_the_results": {"notes": ["By Löwdin's projections, As's p orbital along the axis of Vzz holds 1.23 electrons, and the two across it 1.55 each on average. These counts move charge from anions to cations, so they compare only between sites with like neighbours, and to about 0.03 electron. In our tests such counts followed large changes of a gradient, but not always those of about 10%.", "The remaining notes are on the crystal's structure and ground state.", "At its size, the gap in r²SCAN is typically 20 to 40% too narrow, by our tests, and can be under half the real one."]}, "run_times": {"this_property": ["r²SCAN single point with electric field gradients (10 atoms, 160 k-points): 36 s on 4 vCPUs (Intel Xeon).", "r²SCAN single point (10 atoms, 160 k-points): 45 s on 4 vCPUs (Intel Xeon).", "Together these used 5.4 vCPU-minutes."]}}